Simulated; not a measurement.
{"formula": "Y3MoO6", "space_group": "R-3", "property": "electric field gradients and quadrupole couplings", "method": {"name": "r²SCAN+U (U = 2.7 eV on Mo)", "program": "dft", "known_error": "In our tests on 74 crystals, none a known magnet or with a U, 83 quadrupole couplings lay typically 10% from the measured ones, but small ones can be far off, and in four salts with nearly degenerate d orbitals Fe's Mössbauer splittings were mostly 1.6 to 3 times too large."}, "notes": ["The gradients are for atoms at rest. Vzz is the tensor's principal value of largest size. A coupling is the size of eQVzz/h, for the isotope's tabulated quadrupole moment Q (Stone, IAEA, INDC(NDS)-0833, 2021). A site's number counts its element's sites in the structure's order.", "The gradients are those of the magnetic state, whose order, uneven filling of the orbitals or slight distortion can give a site a gradient or an asymmetry that the structure's symmetry forbids. Where it makes a site's atoms differ, the largest is given. An NQR line leaves out the hyperfine field of that order, which would split it.", "The remaining notes are on the crystal's structure and ground state.", "The gap in r²SCAN+U may be too narrow, but a U on Mo or W can also open a gap in a crystal that is really a metal.", "r²SCAN+U can choose the wrong magnetic order, or give one to a crystal that really has none."], "structure": {"cell": {"a": 9.477, "c": 10.972}, "sites": [["Y", "18f", 0.041, 0.2664, 0.2058], ["Mo", "3a", 0, 0, 0], ["Mo", "3b", 0, 0, 0.5], ["O", "18f", 0.0265, 0.2121, 0.4039], ["O", "18f", 0.0279, 0.1859, 0.8767]], "relaxed_in": "r²SCAN+U (U = 2.7 eV on Mo)", "starting_structure": "a calculated one from the Alexandria database"}, "values": {"sites": {"Y": {"Vzz_1e21_V_per_m2": -7.05, "asymmetry": 0.47}, "Mo1": {"Vzz_1e21_V_per_m2": -3.87, "asymmetry": 0.0, "isotope": "95Mo", "quadrupole_coupling_size_MHz": 2.06, "highest_NQR_line_MHz": 0.617}, "Mo2": {"Vzz_1e21_V_per_m2": 3.33, "asymmetry": 0.0, "isotope": "95Mo", "quadrupole_coupling_size_MHz": 1.77, "highest_NQR_line_MHz": 0.532}, "O1": {"Vzz_1e21_V_per_m2": 3.21, "asymmetry": 0.14, "Vzz_axis": "towards a neighbouring Mo", "isotope": "17O", "quadrupole_coupling_size_MHz": 1.99, "highest_NQR_line_MHz": 0.593}, "O2": {"Vzz_1e21_V_per_m2": 2.58, "asymmetry": 0.24, "Vzz_axis": "at 14° to its shortest bond (to Mo)", "isotope": "17O", "quadrupole_coupling_size_MHz": 1.6, "highest_NQR_line_MHz": 0.474}}}, "ground_state": {"method": "r²SCAN+U", "program": "dft", "energy_above_hull_meV_per_atom": 0, "magnetic_order": "antiferromagnetic"}, "notes_on_the_results": {"notes": ["By Löwdin's projections, O1's p orbital along the axis of Vzz holds 1.64 electrons, and the two across it 1.71 each on average; O2's p orbital along the axis of Vzz holds 1.64 electrons, and the two across it 1.70 each on average. These counts move charge from anions to cations, so they compare only between sites with like neighbours, and to about 0.03 electron. So small an imbalance says little about the gradient."]}, "run_times": {"this_property": ["r²SCAN+U single point with electric field gradients (40 atoms, 4×4×4 k-mesh, spin-polarised): 29 s on 16 vCPUs (AMD EPYC).", "r²SCAN+U single point (40 atoms, 4×4×4 k-mesh, spin-polarised): 94 s on 16 vCPUs (AMD EPYC).", "Together these used 33 vCPU-minutes."]}}